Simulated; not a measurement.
{"formula": "NiPdNbTe3", "space_group": "P2_1/m", "property": "optical response and colour of a metal", "method": {"name": "r²SCAN+rVV10", "program": "dft", "known_error": "In our tests on 21 metals, its reflectance near 633 nm missed the measured one by 4 percentage points in the median, but by 19 to 28 in copper, TiN and AuAl₂, and in an earlier test by 38 in VN."}, "notes": ["The spectrum is that of independent particles, without local fields or spin–orbit coupling. The free electrons' damping isn't calculated, but taken as 0.1 eV. The transitions between bands are smeared by 0.1 eV, and their lifetimes, which would smooth peaks and dips, are left out.", "A reflectance is a flat surface's at normal incidence, and the colour is that of its mirror reflection in daylight. They and ε are means over polarisations. The film is free-standing and has that mean ε, and the sunlight is AM1.5G. The sphere is far smaller than the wavelength, and a value for a range is a mean over photon energy.", "Local fields would change ε most for light polarised perpendicular to its layers.", "The lowest plasmon is taken as the first energy at which ε₁ rises through zero with an ε₂ under 2, or under 5 if that zero is sharp. The strongest peak of energy loss can lie far higher. Over 8 eV ε₁ often grazes zero, so the plasmon can be many eV wide, and another zero could have counted. Its energy hasn't been tested against measurement."], "values": {"unscreened_plasma_energy_of_free_electrons_eV": 2.12, "least_unscreened_plasma_energy_over_polarisations_eV": 0.9, "polarisation_of_plasmon_and_onset": "in the direction in which the crystal conducts best", "lowest_plasmon_eV": 17.22, "interband_onset_eV": null, "reflectance_percent": {"450 nm": 45, "550 nm": 43, "633 nm": 42, "650 nm": 42}, "permittivity_at_633_nm": {"ε1": 8.8, "ε2": 14}, "interband_ε2": {"0.5 eV": 23, "0.75 eV": 14, "1 eV": 15, "1.25 eV": 13, "1.5 eV": 12, "2 eV": 14, "3 eV": 12, "5 eV": 8.1}, "colour_CIELAB": {"L*": 72, "a*": 0, "b*": -2, "C*": 2}, "sunlight_absorbed_by_an_opaque_piece_percent": 56, "daylight_through_a_10_nm_film_percent": 30, "width_of_hyperbolic_range_eV": 0.08, "absorption_of_a_small_sphere_in_water_um2_per_um3": {"400 to 700 nm": 13, "700 to 1350 nm": 5.4}, "mean_interband_ε2_from_800_to_2500_nm": 14}, "structure": {"cell": {"a": 7.608, "b": 3.78, "c": 10.37, "beta": 106.36}, "sites": [["Ni", "2e", 0.0446, 0.25, 0.4356], ["Pd", "2e", 0.6089, 0.25, 0.0911], ["Nb", "2e", 0.1997, 0.25, 0.6972], ["Te", "2e", 0.5683, 0.25, 0.8188], ["Te", "2e", 0.7283, 0.25, 0.4962], ["Te", "2e", 0.9733, 0.25, 0.179]], "relaxed_in": "r²SCAN+rVV10", "starting_structure": "a calculated one from the Open Quantum Materials Database"}, "ground_state": {"method": "r²SCAN+rVV10", "program": "dft", "energy_above_hull_meV_per_atom": 0, "magnetic_order": "none"}, "notes_on_the_results": {"notes": ["The free electrons' plasma energy is 2.12 eV (3.2 along b, 1.6 at 51° from a and 0.9 at 35° from c). The plasmon is given for light polarised in the direction in which the crystal conducts best. That polarisation's ε₁ first rises through zero at 0.88 eV, but with an ε₂ of 18 that is too damped to count as a plasmon. The lowest zero that is sharp, or has little loss, is the plasmon at 17.22 eV.", "Up to 8 eV, the mean ε₂ of the transitions between bands has a local peak of 15 at 2.5 eV. For light polarised in the direction in which the crystal conducts best, the ε₂ of the transitions between bands is already over 1 at 0.3 eV, the lowest energy that is looked at, so no onset is given. A clear window, in which it stays under 1 just above the plasmon, is looked for only where the plasmon lies under 5 eV.", "At 633 nm, by axis, ε is 3.5 + 16i along b, 10 + 8.9i at 21° from c and 13 + 15i at 38° from a. Depending on the polarisation, the reflectance runs from 34 to 47%, a contrast of 13 points.", "The absorption of a small sphere of it in water has no strong, clear peak between 0.5 and 5 eV, but rises to 47 μm² per μm³ by 5 eV. The sphere's plasmon needs ε₁ near −3.5 and a small ε₂.", "From 0.46 eV to 0.54 eV the crystal is hyperbolic: ε₁ is negative for one polarisation and positive for another, and in both larger in size than ε₂. The loss matters least at 0.49 eV, where ε is −48 + 41i along b and 15 + 14i at 29° from c. Its lower end is set by the positive ε₁, and just beyond it ε is 14 + 14i at 31° from c. Its upper end is set by the positive ε₁, and just beyond it ε is 15 + 16i at 25° from c."]}, "run_times": {"this_property": ["r²SCAN+rVV10 single point with independent-particle optics (12 atoms, 210 k-points, 105-point k-mesh for the optics, 208 bands, k·p interpolation between the k-points): 67 s on 16 vCPUs (AMD EPYC)."]}}